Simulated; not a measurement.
{"formula": "Al1.25As0.75O3", "space_group": "R-3c", "property": "random alloy", "of": {"alloy": "(Al1-xAsx)2O3", "x": 0.375}, "method": {"name": "r²SCAN on a special quasirandom cell of 120 atoms, at 0 K and without the entropy of mixing; the gap is HSE06's without spin–orbit coupling, self-consistent on one k-point, plus what a dense mesh adds in the end members, and with degenerate band edges averaged", "program": "The DFT code, and icet 4.0 for the arrangement", "known_error": "In our tests on crystals other than halides to which it gave 4 to 6 eV, HSE06 missed 14 measured band gaps by 0.4 eV on average, nearly always too narrow, and 28 edges of absorption by as much, either way."}, "notes": ["The distances are means over each shared site's 3 nearest atoms in the structure that is given, and leave out any bond that the cell has formed since."], "caution": "Some of these results are doubtful; see the notes after them.", "structure": {"cell": {"a": 4.826, "c": 17.751}, "sites": [[{"Al": 0.625, "As": 0.375}, "12c", 0, 0, 0.1215], ["O", "18e", 0.3639, 0, 0.25]], "relaxed_in": "r²SCAN", "starting_structure": "one between the relaxed Al2O3 and As2O3, both begun in the structure of Al2O3, which is a measured one from the Crystallography Open Database"}, "values": {"band_gap_eV": 4.31, "band_gap_with_spin_orbit_eV": 4.3, "gap_type": null, "bowing_at_this_x_eV": null, "end_members_gaps_in_this_structure_eV": {"Al2O3": 8.1}, "mixing_energy_meV_per_atom": 156.7, "interaction_parameter_eV_per_shared_site": 1.671, "formation_energy_eV_per_atom": -2.36, "density_g_per_cm3": 3.84, "volume_Å3_per_atom": 11.93, "volume_above_vegards_law_percent": -0.1, "mean_lengths_of_the_given_structures_bonds_Å": {"Al–O": 1.86, "As–O": 1.84}}, "ground_state": {"method": "r²SCAN", "program": "dft", "energy_above_hull_meV_per_atom": 190}, "notes_on_the_results": {"notes": ["The cell didn't keep the structure that is given, since its atoms moved up to 2.1 Å from their sites, so its values are those of a distorted form.", "The semilocal gap was 0.09 eV narrower at other k-points than at the end members' valleys, so the gap is too wide by about that.", "The valence top has only 7% of its weight at Γ and the conduction bottom has only 9% of its weight at Γ, unlike an end member's, so the gap counts as neither direct nor indirect. It may be narrower in a larger cell.", "The bowing has no value, since the end members' structures differ too much. Taken as they stand, the gaps would give 9.77 eV.", "In the form that it relaxes to, As2O3 has a gap of 4.10 eV.", "As2O3 keeps this space group, but differs much from Al2O3 in its atoms' places or its cell's shape, and the mixing energy and Vegard's law are taken from that form.", "By a learned potential, As2O3 would distort in this structure and gain 50 meV per atom. Its energy and volume leave that out, while the alloy's cell was free to distort, so the mixing energy may be too low, and the departure from Vegard's law may be the distortion's.", "Among measured and predicted phases the hull is of Al4As2O9 (Pbam) and AlAsO3 (R-3), and lies 33 meV per atom below those end members.", "The structure is the supercell's average, in Al2O3's symmetry, and the atoms lie up to 2.06 Å from its sites. A learned potential took the relaxation's first steps, and DFT finished it.", "The formation energy is relative to black As (not its usual form), fcc Al and O₂ molecules."]}, "run_times": {"this_property": ["r²SCAN single point, 3 runs (10 atoms): from 3 s (100 k-points, spin-polarised) to 6 s (448 k-points) on 4 vCPUs, summing to 14 s.", "r²SCAN relaxation (10 atoms, 100 k-points, 5 steps): 5 s on 4 vCPUs (Intel Xeon 6975P-C).", "r²SCAN single point with band energies, 2 runs (10 atoms, 100 k-points): 2 s (bands at 3 k-points) and 6 s (bands at 101 k-points) on 4 vCPUs (Intel Xeon 6975P-C).", "The learned potential PET-MAD, first guess at the structure, which DFT may not use (10 atoms): 22 s on 4 vCPUs (AMD EPYC).", "r²SCAN single point, 3 runs (10 atoms): from 7 s (5×5×5 k-mesh, spin-polarised) to 9 s (96 k-points) on 4 vCPUs (AMD EPYC), summing to 24 s.", "r²SCAN relaxation, 5 runs (10 atoms): from 5 s (32 k-points, 2 steps) to 37 s (6×6×6 k-mesh, 25 steps) on 4 vCPUs (AMD EPYC), summing to 69 s.", "r²SCAN relaxation, 3 runs: from 5 s (10 atoms, 256 k-points, 2 steps) to 78 s (120 atoms, 2×2×2 k-mesh, 8 steps) on 16 vCPUs (AMD EPYC), summing to 89 s.", "r²SCAN single point with band energies, 4 runs (10 atoms): from 5 s (50 k-points, bands at 3 k-points) to 11 s (50 k-points, bands at 56 k-points) on 4 vCPUs (AMD EPYC), summing to 27 s.", "r²SCAN single point with band energies (120 atoms, 1 k-point, bands at 1 k-point): 14 s on 16 vCPUs (AMD EPYC).", "The learned potential PET-MAD, relaxations of the shaken end members, with the choice of their supercell (120 atoms): 7.0 min on 4 vCPUs (AMD EPYC).", "HSE06 single point with band energies, 4 runs (10 atoms, bands at 2 k-points): from 9 s (4×4×4 k-mesh) to 24 s (12 k-points) on 16 vCPUs (AMD EPYC), summing to 54 s.", "icet and the learned potential PET-MAD, search for a special quasirandom structure, and its relaxation to start DFT from (120 atoms): 3.7 min on 4 vCPUs (AMD EPYC).", "r²SCAN+SOC single point with band energies, 2 runs (10 atoms, 12 k-points, bands at 2 k-points): 7 to 10 s each on 4 vCPUs (AMD EPYC).", "r²SCAN+SOC single point with band energies (120 atoms, 1 k-point, bands at 1 k-point): 45 s on 16 vCPUs (AMD EPYC).", "HSE06 single point with unfolded bands (120 atoms, 1 k-point, bands at 1 k-point): 9.5 min on 16 vCPUs (AMD EPYC).", "Together these used 4.3 vCPU-hours.", "Its runs, timed or not, include those on its pure end members."]}}